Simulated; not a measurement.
{"formula": "CaCu4As2", "space_group": "R-3m", "property": "Seebeck coefficient against doping and temperature", "of": {"carriers": "electrons"}, "method": {"name": "Boltzmann equation at a constant relaxation time, on HSE06's bands with spin–orbit coupling, as our own script fitted them to its levels and r²SCAN's", "program": "The DFT code and BoltzTraP2 26.3.1", "known_error": "In our tests on five undoped semimetals at 300 K, it had the wrong sign in two, and missed the measured coefficients by 8 to 79 μV/K, while it gave another, Fe₂VAl, a false gap of about 1 eV. In later tests with the DFT code on ScAs and WSi₂, whose bands overlap by over 1 eV, it had the right signs, and missed their small coefficients by up to 7 μV/K. Our only test on a doped crystal whose bands overlap by over 0.1 eV in r²SCAN was Cu₃SbSe₄, which is really a semiconductor, and there it missed measured coefficients by up to 370 μV/K."}, "notes": ["Each mass is that of one parabolic band with as many electrons and the same conductivity or Seebeck coefficient. Those are of the electrons alone, and count the undoped crystal's own among them.", "The values without an axis are for grains of all orientations side by side.", "While one sign of carrier conducts, the coefficient depends on how the relaxation time changes with energy, and not on its length. The second set of values has scattering in proportion to the density of states, which in doped crystals missed measurements by more, nearly always falling short, and sometimes had the wrong sign. Among undoped semimetals it had the measured sign in CoSi, NbP, NbAs, TaAs and ScAs, but on r²SCAN's bands not in Fe₂VAl.", "Doping only moves the Fermi level in the static crystal's bands, which is crude at 10²¹ per cm³. Phonon drag and polarons are left out, and whether the crystal can be so doped or so heated isn't calculated.", "The remaining notes are on the crystal's structure and ground state.", "A real form can lie above another if it is made at high pressure or temperature. DFT can also misrank two forms, as r²SCAN puts rutile above anatase, and hcp Co above bcc."], "caution": "Some of these results are doubtful; see the notes after them.", "values": {"net_doping_per_cm3": [1e+18, 1e+19, 1e+20, 1e+21], "seebeck_coefficient_microvolt_per_K": {"300 K": [-12, -12, -12, -7], "600 K": [-21, -21, -20, -14], "900 K": [-26, -26, -26, -21]}, "seebeck_coefficient_with_scattering_by_density_of_states_microvolt_per_K": {"300 K": [-10, -10, -10, -8], "600 K": [-7, -7, -9, -14], "900 K": [-6, -6, -8, -18]}, "seebeck_coefficient_by_axis_microvolt_per_K": {"a": {"300 K": [-4, -4, -4, -1], "600 K": [-6, -6, -6, -2], "900 K": [-5, -5, -5, -3]}, "c": {"300 K": [-34, -34, -32, -20], "600 K": [-63, -62, -60, -39], "900 K": [-84, -84, -81, -56]}}, "conductivity_over_relaxation_time_1e18_per_ohm_m_s": {"300 K": [180, 180, 180, 210], "600 K": [180, 180, 180, 200], "900 K": [170, 170, 180, 200]}, "conductivity_over_relaxation_time_by_axis_1e18_per_ohm_m_s": {"a": {"300 K": [200, 200, 200, 200], "600 K": [190, 190, 190, 200], "900 K": [190, 190, 190, 200]}, "c": {"300 K": [140, 140, 150, 210], "600 K": [140, 140, 150, 210], "900 K": [140, 140, 140, 200]}}, "undoped_seebeck_coefficient_microvolt_per_K": {"300 K": -12, "600 K": -21, "900 K": -26}, "undoped_seebeck_coefficient_with_scattering_by_density_of_states_microvolt_per_K": {"300 K": -10, "600 K": -7, "900 K": -6}, "undoped_seebeck_coefficient_by_axis_microvolt_per_K": {"a": {"300 K": -4, "600 K": -6, "900 K": -5}, "c": {"300 K": -34, "600 K": -63, "900 K": -84}}, "undoped_conductivity_over_relaxation_time_1e18_per_ohm_m_s": {"300 K": 180, "600 K": 180, "900 K": 170}, "undoped_conductivity_over_relaxation_time_by_axis_1e18_per_ohm_m_s": {"a": {"300 K": 200, "600 K": 190, "900 K": 190}, "c": {"300 K": 140, "600 K": 140, "900 K": 140}}, "undoped_carriers_of_each_sign_per_cm3": {"300 K": 1e+21, "600 K": 1e+21, "900 K": 1e+21}, "fermi_level_above_the_conduction_band_bottom_eV": {"300 K": [0.27, 0.27, 0.28, 0.38], "600 K": [0.27, 0.27, 0.28, 0.38], "900 K": [0.26, 0.26, 0.28, 0.38]}, "conductivity_mass_in_electron_masses": {"300 K": [0.31, 0.31, 0.32, 0.34], "600 K": [0.32, 0.32, 0.32, 0.35], "900 K": [0.33, 0.33, 0.33, 0.36]}, "seebeck_mass_in_electron_masses": {"300 K": [1.3, 1.3, 1.3, 1.0], "600 K": [1.2, 1.2, 1.2, 1.0], "900 K": [1.1, 1.1, 1.1, 0.99]}, "highest_power_factor_over_relaxation_time_1e10_W_per_m_K2_s": {"300 K": 2.6, "600 K": 7.7, "900 K": 12}, "doping_at_that_power_factor_per_cm3": {"300 K": 1e+17, "600 K": 1e+17, "900 K": 1e+17}, "seebeck_coefficient_at_that_power_factor_microvolt_per_K": {"300 K": -12, "600 K": -21, "900 K": -26}, "overlap_of_these_bands_eV": 0.8}, "structure": {"cell": {"a": 4.119, "c": 22.651}, "sites": [["Ca", "3a", 0, 0, 0], ["Cu", "6c", 0, 0, 0.1449], ["Cu", "6c", 0, 0, 0.4386], ["As", "6c", 0, 0, 0.2523]], "relaxed_in": "r²SCAN", "starting_structure": "a calculated one from the Materials Project"}, "ground_state": {"method": "r²SCAN", "program": "dft", "energy_above_hull_meV_per_atom": 15, "magnetic_order": "none"}, "notes_on_the_results": {"notes": ["The bands are r²SCAN's, corrected by a fit to HSE06's own levels at 54 k-points. Near the edges the fit misses a point that is left out of it by about 9 meV, on average.", "The bands have an overlap of 0.80 eV, against an overlap of 0.93 eV in r²SCAN with spin–orbit coupling. A narrow gap or an overlap can change much with the method, and these results with it. HSE06 was made self-consistent on a thin k-mesh, which can widen a narrow gap by about 0.05 eV.", "Within 0.3 eV of their bottom, the conduction bands have minima at the zone-boundary point k = (0, 0.5, 1) (3 valleys). Here k is in the reciprocal axes of the conventional cell. Valleys with a barrier of under 15 meV between them count as one.", "BoltzTraP2 interpolated the bands from 786 k-points that symmetry leaves distinct, and misses further points in and around the overlap by about 1 meV.", "If the real crystal has a gap, even HSE06 may leave it too narrow or closed, since the structure was relaxed without one, which can move the bonds that set it.", "The undoped crystal's own electrons and holes change the coefficient by 10 μV/K or more up to 10²¹ per cm³ at 300 K, up to 10²¹ at 600 K and up to 10²¹ at 900 K, and the second set's often at heavier doping and lower temperature too. Those values hang on the overlap, and on giving electrons and holes the same relaxation time.", "The undoped values hang on the overlap, and the coefficient above all on the assumption that electrons and holes have the same relaxation time.", "The highest power factor is sought among the dopings of 10¹⁷ to 10²¹ per cm³ that give the coefficient the carriers' own sign, and leave the Fermi level within 0.5 eV of the overlap. At 300, 600 and 900 K it is still rising at one of those limits. At 300, 600 and 900 K its coefficient is under 100 μV/K in size, so the carriers' own conduction of heat would leave a poor thermoelectric.", "The remaining notes are on the crystal's structure and ground state.", "The crystal lies 15 meV per atom above another structure of this formula, one built by analogy with a form of CaCu₄P₂, in space group P4_2/mnm."]}, "run_times": {"this_property": ["r²SCAN+SOC single point with band energies, 12 runs (7 atoms, 500 k-points): from 13 s (bands at 32 k-points) to 45 s (bands at 129 k-points) on 16 vCPUs (AMD EPYC), summing to 4.8 min.", "Gaussian-process model of a hybrid's correction to the bands, 4 runs: 1 to 2 s each on 4 vCPUs (Intel Xeon), summing to 7 s.", "HSE06+SOC single point with band energies, 3 runs (7 atoms, 32 k-points, light settings): from 4.7 min (bands at 14 k-points) to 5.3 min (bands at 18 k-points) on 16 vCPUs (AMD EPYC), summing to 15 min.", "BoltzTraP2, band interpolation and Boltzmann transport (7 atoms, 7 bands, 786 irreducible k-points): 36 s on 4 vCPUs (Intel Xeon).", "BoltzTraP2, band interpolation and search for valleys (7 atoms, 7 bands, 786 irreducible k-points): 29 s on 4 vCPUs (Intel Xeon).", "Together these used 5.3 vCPU-hours."]}}